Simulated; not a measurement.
{"formula": "LaFeAl11", "space_group": "C2/m", "property": "plasma frequency and Fermi velocity", "method": {"name": "r²SCAN", "program": "The DFT code and BoltzTraP2 26.3.1", "known_error": "In our tests on 28 metals, its plasma frequencies missed the measured ones by 13% in the median and were mostly too high, most of all in the magnets Fe and FeSn, at 1.7 and 2.6 times the measured."}, "notes": ["BoltzTraP2 interpolated the bands from 7324 irreducible k-points. The sums over the Fermi surface are at 300 K, without spin–orbit coupling. The plasma frequency is Drude's, unscreened. All electrons are taken to have one mean free path λ, which isn't calculated. Correlations that make electrons heavier are left out.", "These are the figures of the magnetic order that is given, and can change much with that order.", "The remaining notes are on the crystal's structure and ground state.", "r²SCAN puts the magnetic metals Cr, Fe and Co too low in energy beside many of their compounds, so one that has been made can seem unstable, most of all where that element is among its competing phases.", "r²SCAN can give a metal moments that are too large, or that the real one lacks, and can choose the wrong order."], "structure": {"cell": {"a": 5.175, "b": 12.661, "c": 7.156, "beta": 110.07}, "sites": [["La", "2a", 0, 0, 0], ["Fe", "2d", 0, 0.5, 0.5], ["Al", "2c", 0, 0, 0.5], ["Al", "4e", 0.25, 0.25, 0], ["Al", "8j", 0.1089, 0.3905, 0.2345], ["Al", "8j", 0.1909, 0.1737, 0.3615]], "relaxed_in": "r²SCAN", "starting_structure": "a calculated one from the Alexandria database"}, "values": {"plasma_frequency_eV": 3.8, "rms_fermi_velocity_1e5_m_per_s": 4.94, "resistivity_times_mean_free_path_1e-16_ohm_m2": 18.6, "lowest_plasma_frequency_eV": 2.93, "highest_plasma_frequency_eV": 4.37, "resistivity_times_mean_free_path_along_best_axis_1e-16_ohm_m2": 14.7, "resistivity_times_mean_free_path_along_worst_axis_1e-16_ohm_m2": 28.1}, "ground_state": {"method": "r²SCAN", "program": "dft", "energy_above_hull_meV_per_atom": 31, "magnetic_order": "antiferromagnetic"}, "notes_on_the_results": {"notes": ["The plasma frequency is 4.37 eV at 6° from the normal to the bc plane, 3.95 at 6° from c and 2.93 along b, with a root mean square of 3.80. On their own k-mesh, these sums have 0.38 states per eV and atom at the Fermi level.", "The resistivity times λ is 14.7 × 10⁻¹⁶ Ω m² at 3° from the normal to the bc plane, 17.3 at 3° from c and 28.1 along b, with a harmonic mean of 18.6."]}, "run_times": {"this_property": ["r²SCAN single point with band energies, 29 runs (26 atoms, 216 k-points, spin-polarised): from 36 s (bands at 54 k-points) to 3.4 min (bands at 526 k-points) on 16 vCPUs, summing to 40 min.", "BoltzTraP2, band interpolation and Boltzmann transport, 5 runs (26 atoms): from 3 s (22 bands, 54 irreducible k-points) to 36 s (24 bands, 2,631 irreducible k-points) on 4 vCPUs (Intel Xeon), summing to 58 s.", "BoltzTraP2, band interpolation and Boltzmann transport (26 atoms, 24 bands, 7,324 irreducible k-points): 2.3 min on 32 vCPUs (AMD EPYC).", "Together these used 12 vCPU-hours."]}}